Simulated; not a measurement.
{"formula": "InNbO4", "space_group": "Cmmm", "property": "effective masses", "method": {"name": "r²SCAN without spin–orbit coupling or phonons, as the bare bands' conductivity masses, averaged over each edge's carriers at 300 K", "program": "The DFT code and BoltzTraP2 26.3.1", "known_error": "In our tests against HSE06 with spin–orbit coupling, r²SCAN's mean masses were 8% off for the electrons of 12 semiconductors and 13% off for the holes of nine, which were mostly too light."}, "notes": ["A carrier's mass is the harmonic mean over directions.", "The distance to the next band is the least at one k-point, among the states within 0.1 eV of the edge.", "The remaining notes are on the crystal's structure and ground state.", "The gap in r²SCAN is typically 20 to 30% too narrow, by our tests."], "caution": "The crystal's structure or ground state is in some doubt; see the notes after the results.", "values": {"electron_mass_mₑ": 0.8, "electron_masses_by_direction_mₑ": {"along c": 0.58, "along a": 0.78, "along b": 1.4}, "electron_density_of_states_mass_mₑ": 0.81, "effective_density_of_conduction_states_at_300_K_per_cm3": 1.8e+19, "conduction_bottom_at": "Γ", "distance_to_the_next_conduction_band_eV": 1.49, "hole_mass_mₑ": 2.1, "hole_masses_by_direction_mₑ": {"along c": 1.9, "along a": 2.0, "along b": 2.3}, "hole_density_of_states_mass_mₑ": 2.0, "effective_density_of_valence_states_at_300_K_per_cm3": 7.1e+19, "valence_top_at": "Γ", "distance_to_the_next_valence_band_eV": 0.48}, "structure": {"cell": {"a": 6.753, "b": 6.974, "c": 3.148}, "sites": [["In", "2a", 0, 0, 0], ["Nb", "2c", 0.5, 0, 0.5], ["O", "4h", 0.2106, 0, 0.5], ["O", "4i", 0, 0.3182, 0]], "relaxed_in": "r²SCAN", "starting_structure": "a calculated one from the Alexandria database"}, "ground_state": {"method": "r²SCAN", "program": "dft", "energy_above_hull_meV_per_atom": 55, "magnetic_order": "none"}, "notes_on_the_results": {"notes": ["The remaining notes are on the crystal's structure and ground state.", "The crystal lies 55 meV per atom above another structure of this formula, a measured one (COD 1524100) in space group P2/c."]}, "run_times": {"this_property": ["r²SCAN single point with band energies, 5 runs (6 atoms, 128 k-points): from 7 s (bands at 124 k-points) to 11 s (bands at 261 k-points) on 4 vCPUs (AMD EPYC), summing to 41 s.", "BoltzTraP2, band interpolation and Boltzmann transport (6 atoms, 3 bands, 448 irreducible k-points): 7 s on 4 vCPUs (Intel Xeon).", "Together these used 3.2 vCPU-minutes."]}}